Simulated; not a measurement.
{"material": "amorphous Ge₃₅As₁₅Sn₁₅Te₃₅", "nominal_atomic_percent": {"As": 15.0, "Ge": 35.0, "Sn": 15.0, "Te": 35.0}, "how_its_cells_were_made": "A learned potential (a NEP) cooled 6 melts of about 100 atoms (starting temperature 1200 K) at 0.7 K/ps, under 0.3 GPa, and another, PET-MAD, annealed them. VASP, in r²SCAN+rVV10 without spin, then relaxed each glass's atoms and volume at 0 K. The melts were cooled under a load, which was chosen to bring six trial glasses near their measured densities. So fast a quench leaves more disorder than a real glass has, and the composition may really crystallise or unmix.", "cell": "Number 2 of 6. One cell's values scatter about the glass's.", "atoms_in_the_cell": {"As": 16, "Ge": 36, "Sn": 15, "Te": 36}, "structure": {"method": "A learned potential's quench, last relaxed in r²SCAN+rVV10 by our DFT code.", "cubic_cell_side_angstrom": 14.438, "positions_angstrom": {"As": [[2.4, 3.68, 7.88], [8.07, 14.07, 13.32], [6.72, 10.42, 13.22], [5.77, 12.17, 0.34], [5.0, 0.78, 9.57], [6.4, 2.98, 6.53], [3.3, 1.92, 4.03], [1.56, 1.58, 11.19], [10.76, 7.95, 2.58], [11.8, 4.28, 0.4], [5.66, 13.63, 12.81], [5.24, 0.9, 7.14], [5.06, 1.33, 13.95], [7.06, 2.1, 10.13], [7.61, 10.35, 3.03], [6.1, 7.5, 1.77]], "Ge": [[3.38, 2.67, 9.95], [11.01, 5.76, 4.47], [9.97, 4.66, 12.1], [2.36, 4.15, 3.07], [13.69, 13.9, 0.51], [8.73, 11.75, 12.83], [7.54, 9.23, 0.8], [3.17, 9.99, 3.15], [0.63, 11.44, 5.86], [2.66, 1.05, 13.33], [3.03, 1.7, 6.49], [10.83, 2.02, 12.11], [12.99, 6.1, 7.98], [13.5, 11.43, 1.57], [14.14, 6.86, 11.51], [10.0, 3.24, 8.24], [12.12, 8.4, 11.49], [12.38, 13.84, 4.45], [9.85, 8.49, 0.36], [8.9, 1.81, 6.49], [6.04, 8.2, 5.83], [5.71, 2.63, 4.15], [5.52, 9.12, 3.5], [8.81, 0.77, 11.29], [7.42, 12.63, 4.48], [6.08, 2.95, 12.25], [10.17, 7.23, 12.58], [11.71, 2.17, 9.74], [9.29, 8.97, 4.38], [11.19, 0.76, 6.2], [11.32, 4.73, 6.77], [2.33, 9.84, 9.28], [3.94, 6.98, 0.76], [4.56, 4.67, 6.96], [9.52, 13.6, 9.55], [12.41, 9.77, 3.23]], "Sn": [[0.45, 0.56, 4.18], [4.44, 14.23, 2.32], [12.6, 10.78, 7.38], [6.62, 4.91, 2.91], [4.85, 11.94, 7.73], [12.77, 11.0, 12.28], [8.38, 7.65, 8.64], [14.33, 2.26, 8.88], [2.51, 13.34, 10.44], [3.49, 10.68, 0.36], [12.68, 2.96, 2.66], [1.09, 6.68, 7.01], [13.16, 6.64, 1.2], [13.69, 3.24, 13.15], [9.72, 2.48, 0.64]], "Te": [[7.19, 10.29, 7.0], [4.14, 4.31, 0.95], [13.18, 4.73, 10.27], [4.74, 12.45, 4.55], [1.78, 7.29, 9.87], [9.85, 3.42, 3.61], [7.16, 0.66, 2.97], [0.2, 9.86, 14.21], [11.45, 0.08, 2.01], [1.32, 14.2, 6.94], [0.22, 11.33, 9.87], [12.45, 14.07, 12.59], [2.01, 12.9, 13.38], [11.5, 8.17, 8.88], [10.99, 11.53, 4.77], [8.11, 13.76, 7.4], [11.93, 14.07, 8.61], [7.74, 4.45, 13.69], [7.9, 8.02, 11.54], [0.93, 1.86, 0.81], [2.8, 9.95, 6.54], [1.98, 7.69, 2.31], [4.42, 4.7, 11.24], [13.74, 5.52, 3.9], [1.11, 12.25, 3.26], [4.04, 5.77, 4.6], [9.71, 11.19, 10.46], [8.08, 6.63, 5.22], [8.54, 4.86, 9.76], [4.53, 10.64, 10.47], [10.59, 11.04, 0.14], [5.14, 7.03, 8.09], [3.86, 8.37, 13.02], [13.05, 2.77, 6.21], [0.89, 5.69, 13.53], [13.78, 8.81, 5.49]]}}, "density": {"method": "The volume that VASP's r²SCAN+rVV10 gave after the learned potential's quench.", "known_error": "It was about 4% under the measured density in 32 chalcogenide glasses and films.", "g_per_cm3": 5.62}, "thermal_conductivity": {"method": "Calculated by the harmonic theory of Allen and Feldman, in r²SCAN+rVV10 without spin, by our plane-wave PAW DFT code. That relaxed the cell's atoms again at its volume, to 0.003 eV/Å, and found its force constants by perturbation theory, at 300 eV and Γ. They were interpolated to 4×4×4 wavevectors. The long-ranged forces of the Born charges are left out in this cell, where the filled and empty levels at that k-point, which may be a defect's, lie within 0.5 eV, and the levels there are smeared by 0.05 eV. A mode's diffusivity sums its couplings to the others by the heat flux, and we gave that sum's delta function a Gaussian's standard deviation of 0.33 meV, which is four spacings of the lower half of the modes. The modes have Bose–Einstein statistics, and the structure is frozen at every temperature. Anharmonicity, the long free paths of sound waves, any electrons' heat and a film's interfaces are left out.", "known_error": "It usually reads low, and it failed its check on changes. For about 35 chalcogenide glasses and films at room temperature, it gave a median of about 0.75 of the measured value, and 0.6 to 1.15 for eight in ten. Most bulk selenides read about 0.7, as did Ge₂Sb₂Te₅, the best-measured film, while one laboratory's films and two Te-rich glasses mostly read high. It followed the changes among bulk Ge–Ga–Se glasses, but among like tellurides it did worse than assuming none. Other temperatures are unchecked, and many such glasses soften or crystallise below 600 K.", "at_300_k_w_per_m_k": 0.177, "along_x_y_and_z_at_300_k_w_per_m_k": [0.167, 0.189, 0.175], "by_temperature_w_per_m_k": {"100 K": 0.163, "150 K": 0.171, "200 K": 0.174, "250 K": 0.176, "300 K": 0.177, "400 K": 0.178, "500 K": 0.178, "600 K": 0.178}}, "run_times": ["r²SCAN+rVV10 relaxation, perturbation theory and Allen–Feldman sums in our DFT code (103 atoms): 970 s on 16 vCPUs (AMD EPYC)."]}